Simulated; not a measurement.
{"formula": "Sr4CdTl3", "space_group": "I4/mmm", "property": "Bader charges", "method": {"name": "r²SCAN, with Bader's analysis of the density", "program": "our DFT code", "known_error": "In our tests on over 100 crystals, our DFT code's and VASP's mean charges of an element differed by 0.01 e in the median, and by about 0.3 e at most, in perchlorates, where our DFT code's match a calculation with all the electrons."}, "notes": ["Sites are numbered by element in the order of the structure's list, and are given only where an element's atoms differ by 0.05 e or more.", "A Bader charge is not an oxidation state: in a salt it's usually smaller, and in an alloy it also counts how the atoms share the space.", "Our own script averages the atoms' charges, and gives any maximum of the density on a bond between two like atoms of a non-metal or metalloid to those atoms.", "Electrons between the atoms, as in an electride, count as an atom's unless the density has a maximum there.", "The values leave out spin–orbit coupling."], "values": {"mean_charges_e": {"Sr": 1.29, "Cd": -1.09, "Tl": -1.36}, "charges_of_unlike_sites_e": {"Tl1": -1.44, "Tl2": -1.32}, "mean_basin_volumes_Å3": {"Sr": 22.1, "Cd": 41.3, "Tl": 45.8}}, "structure": {"cell": {"a": 5.766, "c": 16.086}, "sites": [["Sr", "8g", 0, 0.5, 0.124], ["Cd", "2a", 0, 0, 0], ["Tl", "2b", 0, 0, 0.5], ["Tl", "4e", 0, 0, 0.2503]], "relaxed_in": "r²SCAN", "starting_structure": "a calculated one from the Alexandria database"}, "ground_state": {"method": "r²SCAN", "program": "our DFT code", "energy_above_hull_meV_per_atom": 0, "magnetic_order": "none"}, "run_times": {"this_property": ["Our DFT code, r²SCAN single point with Bader charges (8 atoms, 392 k-points): 29 s on 4 vCPUs (Intel Xeon)."]}}